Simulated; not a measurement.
{"formula": "Tl2BaTiS4", "space_group": "Pmn2_1", "property": "orbital make-up of the electronic states", "method": {"name": "r²SCAN+rVV10, with Löwdin's projections of the states", "program": "our DFT code", "known_error": "In our tests on 61 crystals, our DFT code and VASP agreed within 0.05 eV on a centre and 1 point on a share nine times in ten, but another choice of orbitals often changes a share by 10 to 60% of itself, and typically moves a centre by 0.1 eV, or by 0.3 for an early metal's d and 0.7 for a metal's p."}, "notes": ["Our DFT code projects the states on free atoms' orbitals, made orthogonal by Löwdin's method, and our own script averages over energy, so counts and shares are approximate.", "A shell's centre is the mean energy of the middle 80% of its filled states, over all its element's atoms, and its marks are the means around their 10% and 90% points. Its count includes its share of the bonds, so a formally empty shell has one too.", "Energies are from the valence-band top, and states are counted down to −17 eV. A shell may have gaps between its marks, so its centre is a mean and needn't be a level. Weight in a distant band can pull a mark far out, and the centre too.", "The shares of the highest filled and the lowest empty state are means over any states that are degenerate with them. Those within 0.3 eV can differ, since a flatter band nearby can outweigh that state.", "The rest of the states lies in shells that aren't named, such as most elements' outer s, or in no orbital, as between the atoms. Most metals' empty p shells aren't projected on, so their neighbours' counts and shares take in part of that weight.", "The empty d shell of Ba is projected on for the shares, and not for the counts.", "The d shell of Ba is wide enough to take in part of the neighbours' states, so its weight in the filled states can be too high.", "These states are calculated without spin–orbit coupling, which would split Ba 5p and Tl 6p.", "The remaining notes are on the crystal's structure and ground state.", "The gap in r²SCAN+rVV10 is typically 20 to 30% too narrow, by our tests.", "With spin–orbit coupling a gap in r²SCAN+rVV10 is usually too narrow, so it needn't be nearer the real one than the gap without."], "values": {"filled_shells": {"Tl 6s": {"electrons_per_atom": 1.8, "centre_eV": -4.18, "lower_mark_eV": -6.0, "upper_mark_eV": -0.4}, "Tl 6p": {"electrons_per_atom": 1.1, "centre_eV": null, "lower_mark_eV": null, "upper_mark_eV": -1.2}, "Ba 5p": {"electrons_per_atom": 6.0, "centre_eV": -12.55, "lower_mark_eV": -13.1, "upper_mark_eV": -11.4}, "Ti 3d": {"electrons_per_atom": 2.6, "centre_eV": -2.2, "lower_mark_eV": null, "upper_mark_eV": -1.0}, "S 3p": {"electrons_per_atom": 4.8, "centre_eV": -2.01, "lower_mark_eV": -3.5, "upper_mark_eV": -0.8}}, "shares_within_0.3_eV_of_the_valence_band_top_percent": {"S 3p": 52, "Tl 6s": 30, "Ti 3d": 11, "Ba 5d": 3, "Tl 6p": 2, "the rest": 3}, "shares_within_0.3_eV_of_the_conduction_band_bottom_percent": {"Ti 3d": 63, "Tl 6p": 17, "S 3p": 9, "Ba 5d": 5, "Tl 6s": 1, "the rest": 6}, "shares_of_the_highest_filled_state_percent": {"S 3p": 56, "Tl 6s": 28, "Ti 3d": 11, "Tl 6p": 1, "Ba 5d": 1, "the rest": 3}, "shares_of_the_lowest_empty_state_percent": {"Ti 3d": 67, "Tl 6p": 20, "S 3p": 5, "Ba 5d": 4, "the rest": 4}}, "structure": {"cell": {"a": 8.256, "b": 9.588, "c": 6.189}, "sites": [["Tl", "4b", 0.2001, 0.1376, 0], ["Ba", "2a", 0, 0.4108, 0.4735], ["Ti", "2a", 0, 0.7111, 0.9091], ["S", "2a", 0, 0.4775, 0.9746], ["S", "2a", 0, 0.7269, 0.5438], ["S", "4b", 0.2355, 0.8183, 1.003]], "relaxed_in": "r²SCAN+rVV10", "starting_structure": "a calculated one from the Alexandria database"}, "ground_state": {"method": "r²SCAN+rVV10", "program": "our DFT code", "energy_above_hull_meV_per_atom": 91, "magnetic_order": "none"}, "notes_on_the_results": {"notes": ["Part of Tl 6p lies far down, among the s bands, which pull its lower mark down to −12.2 eV, and can pull its centre too, which comes out at −4.00 eV, so neither is given as a value.", "Part of Ti 3d lies far down, among the s bands, which pull its lower mark down to −6.4 eV, so that isn't given as a value.", "The highest energy at which Ba 5p holds most of the states is −12.56 eV, and the next band begins 0.10 eV above that."]}, "run_times": {"this_property": ["Our DFT code, r²SCAN+rVV10 single point with density of states, 2 runs (16 atoms, 36 k-points, 378-point k-mesh for the density of states): 57 to 70 s each on 16 vCPUs (Intel Xeon).", "Of these, the runs added for the analysis of the shells (methods run: r²SCAN+rVV10) used 19 vCPU-minutes.", "Of these, the runs added for the analysis of the band edges (methods run: r²SCAN+rVV10) used 15 vCPU-minutes.", "A calculation may also rest on runs that weren't added for it."]}}